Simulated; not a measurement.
{"film": "IrAl", "face": "IrAl(110)", "precursor": "IrCl(CO)3", "co_reactants": ["Al(C2H5)3"], "about": "A calculated cycle of thermal atomic layer deposition (ALD), in growth on one face of the film itself, so it says nothing of nucleation on another material. Its values are calculated, and use a measurement only where they say so. The precursor and the process may never have been tried, and volatility wasn't calculated. * marks an adsorbed species, (g) a gas and (s) a solid. Formulas show which atoms are joined, and no multiple bonds.", "caveat": "In rev-vdW-DF2's tests of this slab with Cl, CO and an adatom, a finer k-mesh than the energies' moved an energy of adsorption by up to 0.04 eV (2.2%), a wider cell (where the site was the same) by 0.02 eV (1.0%), and more held layers by 0.08 eV (4.1%), where the percentages are of those energies' mean size.", "series": ["Thermal ALD on IrAl(110) with Al(C2H5)3, in which the metal's precursor changes", "Thermal ALD on IrAl(110) from IrCl(CO)3, in which the co-reactant changes", "Thermal ALD from IrCl(CO)3 and Al(C2H5)3, in which the film or its face changes"], "conditions": "IrCl(CO)3 at 10 Pa for 2 s, then Al(C2H5)3 at 100 Pa for 10 s, each followed by 5 s in vacuum. Single Al(C2H5)3 units are in equilibrium with larger molecules, which are taken to land as such units with no barrier.", "method": {"slab": "The slab was cut from the crystal at rev-vdW-DF2's lattice (a = 3.006 Å), and is 6.5 Å thick, with its lowest 50% of atoms held and Al and Ir outermost. In rev-vdW-DF2 it had the lowest surface energy, by only 1 to 3%, of 8 endings of 5 low-index faces that aren't polar, each in its smallest cell, at chemical potentials midway between those of the film's equilibria with its two neighbouring solids.", "dft": "Plane-wave PAW DFT in our DFT code. Each adsorbed fragment and each step was calculated alone on a slab about 11 to 14 Å wide. Learned potentials proposed poses and paths, and rev-vdW-DF2 gave the structures and the adsorbates' harmonic vibrations. r²SCAN+rVV10, optB88-vdW and RPBE are single points on those. optB88-vdW is close kin to rev-vdW-DF2, so their agreement shows little. RPBE has no dispersion, and can leave a molecule unbound on those structures, which acts as a false barrier to its landing, so its kinetics means little for bulky precursors.", "network": "The steps were listed by rule: the loss of each ligand, the scissions of small fragments, chosen transfers of H and of ligands, and the ways to volatile products. A step outside that list may be faster. A metal complex or silane that any of our cycles doses is taken only in the pose in which it lands, even where a step makes it on the face. Some have a form that is lower by 0.2 to about 2 eV, so such a step can be far too slow. No step here joins C* to C2*, which can matter. The co-reactant by itself runs on all this cycle's steps, which depend on the precursor's ligands, so its own deposit, and whether growth counts as self-limited, can differ greatly between cycles on one face.", "rates": "Harmonic transition-state theory, on the adsorbates' own modes less a saddle's lowest, with those under 50 cm⁻¹ raised to that, and ideal gases with their full entropy. There's no tunnelling, and equivalent paths count once. Diffusion and a molecule's landing in its adsorbed state are assumed to have no barrier. An atom joins or leaves a solid, with no barrier, as a bare adatom. On a flat face a lone one usually lies well above the solid, so the last ligand may leave more easily at a real step or island. A metal atom can also do so with one of the face's O, as at a kink, and in a further run with one halogen. Either can give etching, which may or may not be real. Where DFT's layers of a compound film's own elements, or of Al or Zn, gather into islands, atoms also pass straight between those and the solids, which can speed etching as well as growth, though a step's values are a lone adatom's. Other atoms first have to leave theirs.", "simulation": "Our own mean-field rate equations, with 15 sites a nm² and nothing fitted to measurements, ran from the clean face for up to 100 cycles. Residues can go on building up for thousands, so even a growth that isn't marked as still changing may later fall, or stop. By-products never return, one with a metal, Si or B but no C or H leaves no faster than its vapour pressure in that functional allows (where it isn't also a reactant, and the calculated solids and 100 Pa of O2 can make it up; RPBE's is often many powers of ten above the others', and can give false etching), and the face keeps its structure. In a cycle, residues stay on top and block the face, and a solid that their chemical potentials favour is only noted. The precursor was also run by itself, on the steps that all its cycles on this face share, and once more with its metal's carbides, nitrides, oxides and phosphides free to grow and one atomic layer of the film within reach. Any carbon of its own can also become graphite, with no barrier, in a third such run, and in no other. In those three its own O, and its N except on a nitride, are crowded as its other fragments are. No other solid has a surface of its own, so the model can miss the growth of an oxide that ends a real window. The cycles ended sooner only where they repeated exactly, or were very slow to integrate. Any others are marked as still changing if their deposit varied by over 5% plus 0.005 atoms a nm² in the last 30, unless they swing. A swing's mean can depend on the time steps. The metal and each calculated compound of the film's two elements can grow, with no barrier to nucleation or to mixing, though a bare metal atom reaches a compound only through its pure solid, and one atomic layer of the earlier film can react in each cycle, or in the whole of a reactant's run by itself. Many windows rest on that depth. Bare foreign adatoms that are under 1e-20 a site name no solid, unless the face also holds islands of them, or bare carbon chains. A gas whose solids weren't calculated is assumed to have another halide's vapour pressure: IrCl3 takes IrI3's. In rev-vdW-DF2 at 300 °C, 37 pairs of one metal's like chlorides, bromides and iodides, of which at least one was under 100 Pa, differed by a mean 0.8 powers of ten (6% of the free energy of vaporisation), and Mo's and Rh's fluorides by up to 4.", "crowding": "A fragment's binding weakens as in DFT's layers of it, or of one with the same two or more atoms other than H, and steeply beyond the densest, which a small cell can make too sharp for a large ligand. Any other, and NH3, is raised by the layer's spreading pressure times its van der Waals footprint, and if it's volatile by at most its binding. Any attraction in DFT's layers is left out, unless single atoms gather into islands. A gas with a calculated vapour pressure counts as volatile above 1e-4 Pa, a sharp switch that can itself start or stop the growth. Only this cycle's own layers lend their curves, so another cycle on this face may crowd the same fragment differently. A molecule that may lie on top of the layer takes almost no room, so one that evaporates slowly can pile up past a layer. A metal complex's saddle is raised as its reactants are, and any other by the mean of its two sides. There are no hydrogen bonds between unlike species, so NH3 and H2O are hindered too much. In 5678 of our rev-vdW-DF2 calculations of a fragment or a saddle in a layer of another, made after this rule was chosen, the mean rise was 0.52 eV, and 0.80 eV by this rule, whose mean error was 0.50 eV (77% of the rises' mean size). 40% of those layers were of O, CO, Cl or F, and 75% on pure metals. A full layer can jam, since a step's products need their whole size in it, which can give a false lack of growth. Growth can be very sensitive to those sizes: making one residue 7% smaller cut one cycle's a hundredfold, and giving fragments that differ only in H their own sizes, in place of one, moved some onsets by over 200 K, in several functionals alike. The model also assumes that H crowds only H, that bare metal atoms crowd only each other, that a co-reactant's own O, N, halogen, Si, B, Al or Zn species crowd only each other (but for O beside a halide or oxide precursor), and that all the rest crowd each other. In DFT's layers those groups do crowd each other. The assumption stands in for a real layer's defects and for reactions on top of it, so the groups' amounts can add up to more than a real face holds. One further run has a single group."}, "checks_against_measurements": ["This model missed our pass mark against published processes (70% of each outcome right, and temperatures within 50 K, better than guessing their median and 75% in order). So did an earlier version, whose cases guided its changes. It ran at its own doses, on flat faces, and is fitted to no case, but wasn't built blind to any. Growth counted, self-limited or not, at any temperature that the paper tried, unless one foreign solid stayed favoured. The figures are rev-vdW-DF2's. Its new cases are too few for a pass. Of 6 processes that grew the metal, it grew it in 3, but all of those are just old cases with one more dose. In 6 that grew an oxide or a nitride, it grew no metal, but nothing else either. For 7 precursors, its temperatures of decomposition were a mean 219 K from the published ones (42% of the absolute temperature; +162 K with its sign), or 120 K (23%; +40 K) if their carbon can become graphite, against 85 K for guessing their median. Many of the published ones are only upper bounds, and one is disputed. On the old cases, which are no test of the changes, it grew the metal in 19 of the 24 that did (RPBE in 4, and rev-vdW-DF2 in 2 if every adsorbate crowds every other), and wrongly in 3 of the 11 that didn't. It was off by 78 K (16%; +58 K) in 18 lowest reported temperatures of growth, against 47 K for guessing, and by 267 K (50%; +255 K) in 8 of decomposition, or 126 K (24%; +37 K) with graphite, against 86 K. Temperatures outside 50 to 650 °C count as those ends, and without graphite 9 of the 15 precursors didn't decompose below 650 °C. Most of the processes that grew the metal burn the ligands of Ru, Rh or Ir, and none confirms the model's growth from a chloride, or of a silicide or an aluminide.", "Against the tabulated enthalpies of 26 whole reactions of 12 precursors (halides, carbonyls and RuO₄), for each molecule of precursor, the mean absolute error was 1.57 eV (47% of the mean size) in rev-vdW-DF2, 1.59 (47%) in r²SCAN+rVV10, 1.94 (57%) in optB88-vdW and 1.76 (52%) in RPBE. Every one was too far uphill in every method, so the methods' spread doesn't show this error. VASP repeated three of them in all but RPBE, and was a further 0.05 to 0.36 eV uphill (2% to 13% of the error). In rev-vdW-DF2, 93 differences between them of over 0.3 eV (5.1 on average) were 15% off, and 95% had the right sign. So rev-vdW-DF2 missed our pass mark (0.5 eV and 15%). For 3 that burn two precursors' ligands, the mean absolute error was 5.53 eV (8.9% of the mean size) in rev-vdW-DF2, 4.46 (7.1%) in r²SCAN+rVV10, 5.67 (9.1%) in optB88-vdW and 4.88 (7.8%) in RPBE. So rev-vdW-DF2 missed our pass mark (the same).", "Against 15 barriers of small molecules on Ru, Rh, Ir and NiAl, derived from measurements (three are those of functionals that match molecular beams, one of them RPBE), the mean absolute error was 0.41 eV (46% of the mean size) in rev-vdW-DF2, 0.50 (55%) in r²SCAN+rVV10, 0.35 (39%) in optB88-vdW and 0.16 (18%) in RPBE. On average rev-vdW-DF2 put the 7 from the gas 0.56 eV (77%) too low, the 5 splittings on the surface 0.29 eV (31%) too low and the 3 recombinations 0.28 eV (22%) too high. In rev-vdW-DF2, 29 differences between them of over 0.2 eV (0.87 on average) were 58% off, and 86% had the right sign. So rev-vdW-DF2 missed our pass mark (0.2 eV and 25%, with differences under 50% off and 85% right in sign). RPBE met it. Trends between faces are barely tested. No measured case had a halogen, a precursor or a large ligand, or was on Mo or a silicide.", "Against 9 binding energies of H, O and small molecules on Ru, Rh and Ir, derived from measurements, the mean absolute error was 0.33 eV (29% of the mean size) in rev-vdW-DF2, 0.49 (43%) in r²SCAN+rVV10, 0.33 (29%) in optB88-vdW and 0.29 (25%) in RPBE. In rev-vdW-DF2, all of them were too strong. RPBE's error is mostly that of NH₃ and two alkanes, which it binds too weakly or not at all. In rev-vdW-DF2, 7 differences between them of over 0.2 eV (0.61 on average) were 25% off, and 100% had the right sign. So rev-vdW-DF2 missed our pass mark (0.2 eV and 25%, with differences under 50% off and 85% right in sign). Trends between faces are barely tested. No measured case had a halogen, a precursor or a large ligand, or was on Mo or a compound."], "this_network": {"fragments": 58, "steps": {"with a saddle": 83, "with no saddle on their lowest proposed path": 5, "with an estimated top": 4, "dropped, since a fragment of theirs falls apart by itself": 1, "left out for want of a value": 2}, "layers": 15, "left_out": ["Al(C2H5)3Cl* + Ir(CO)3* → Al(C2H5)2Cl* + Ir(C2H5)(CO)3*", "HCl* + O* → OH* + Cl*"]}, "how_steps_are_given": "Each functional's list is the reaction energy and the barrier (electronic, in eV), and log10 of the rate constant per second at 200, 300 and 400 °C. All are for the bare face, and count from reactants that lie apart, so crowding changes them. A rate is the constant times each reactant's coverage, and a landing's is for one site at its dose's pressure. The bonds and the prefactor are rev-vdW-DF2's, and the prefactor goes with the electronic barrier at 300 °C. The lists of fastest steps rank only scissions, chosen transfers and desorption, and not additions or most other reverse steps, which may be faster.", "cycle": {"simulation": "rev-vdW-DF2's at 100 °C", "outcome": "self-limited growth", "its last cycle's balance for each Ir atom, to two figures, without traces but with side reactions, which an endless supply of gas can make huge": "1.3 Al(C2H5)3(g) + IrCl(CO)3(g) → 0.77 IrAl(s) + 0.23 Ir(s) + 0.37 Al(C2H5)Cl2(g) + 0.071 AlCl3(g) + 1.3 C2H4(g) + 1.6 C2H6(g) + 0.43 C2H2(g) + 3 CO(g) + 0.49 H2(g)", "doubt": "For its gases to leave at 100 °C, the model's crowding has to weaken their binding: C2H2's by at least 1.3 eV. On a real face they may stay, or react in another way.", "route": "One closed route along that cycle's net flows, for one unit of IrAl. Others run beside it, so its net reaction needn't be the balance.", "net": {"reaction": "3/2 Al(C2H5)3(g) + IrCl(CO)3(g) → IrAl(s) + 1/2 Al(C2H5)Cl2(g) + 2 C2H4(g) + 2 C2H6(g) + 3 CO(g)", "electronic energy, and free energy at 200, 300 and 400 °C with each gas at 1 bar, in eV": {"rev-vdW-DF2": [-0.77, -4.05, -4.68, -5.3], "r²SCAN+rVV10": [-0.83, -4.11, -4.74, -5.36], "optB88-vdW": [-0.67, -3.95, -4.58, -5.2], "RPBE": [-0.99, -4.27, -4.9, -5.52]}, "agreement": "The functionals agree on the sign at 300 °C, where they differ by up to 0.32 eV, or 7% of its mean size.", "by_other_methods": {"about": "Enthalpy at 298 K, partly from measurement. The gases and the solid's free atoms are in each method, in Gaussians, with rev-vdW-DF2's vibrations. The atoms condense by their elements' measured enthalpies of sublimation (CRC Handbook, 2000), and a compound forms from its elements in rev-vdW-DF2. It has no spin–orbit coupling, whose lowering of a heavy atom would put deposition further downhill. No rate or simulation uses it. Against the tabulated enthalpies of 12 reductions of gaseous halides and oxides by H₂, the mean absolute error was 0.46 eV (20% of the mean size) in ωB97M-V, 0.55 (23%) in ωB97M(2) and 0.35 (15%) in CCSD(T). So ωB97M-V missed our pass mark (0.5 eV and 15%). On the 26 reactions by which the slabs' methods were checked, the mean absolute error was 0.72 eV (21% of the mean size) in ωB97M-V, 0.85 (25%) in ωB97M(2) and 0.32 (9.4%) in CCSD(T). On the 3 that burn ligands, the mean absolute error was 1.68 eV (2.7% of the mean size) in ωB97M-V, 1.68 (2.7%) in ωB97M(2) and 0.32 (2.1%) in CCSD(T) (on the 1 that gave a value). No scored case had Rh or Ir.", "enthalpy_at_25_°C_eV": {"CCSD(T)": -1.53, "ωB97M-V": -1.54, "ωB97M(2)": -0.85}}}, "doses": [{"dose": "IrCl(CO)3", "sum": "IrCl(CO)3(g) + 1/2 Al(C2H5)* → Ir(s) + 1/2 Al(C2H5)Cl2(g) + 3 CO(g)", "steps": [{"step": "IrCl(CO)3(g) → IrCl(CO)3*", "rev-vdW-DF2": [-3.05, 0.0, 3.7, 3.6, 3.6], "r²SCAN+rVV10": [-3.49, 0.0, 3.7, 3.6, 3.6], "optB88-vdW": [-2.91, 0.0, 3.7, 3.6, 3.6], "RPBE": [-1.36, 0.0, 3.7, 3.6, 3.6]}, {"step": "IrCl(CO)3* → Ir(CO)3* + Cl*", "note": "Its lowest proposed path had no saddle. Any further barrier is the height of a pose on that path over the lowest one.", "rev-vdW-DF2": [-0.59, 0.0, 13.0, 13.1, 13.1], "r²SCAN+rVV10": [-0.55, 0.0, 13.0, 13.1, 13.1], "optB88-vdW": [-0.61, 0.0, 13.0, 13.1, 13.1], "RPBE": [-0.77, 0.0, 13.0, 13.1, 13.1], "log10_prefactor": 13.1}, {"step": "Ir(CO)3* → Ir(CO)2* + CO*", "rev-vdW-DF2": [-0.51, 0.12, 11.4, 11.6, 11.8], "r²SCAN+rVV10": [-0.62, 0.09, 11.7, 11.9, 12.0], "optB88-vdW": [-0.56, 0.11, 11.5, 11.7, 11.9], "RPBE": [-0.68, 0.1, 11.6, 11.8, 12.0], "bonds_at_the_saddle": "Ir–C 2.55 Å", "log10_prefactor": 12.7}, {"step": "Ir(CO)2* → Ir(CO)* + CO*", "rev-vdW-DF2": [0.03, 0.57, 6.6, 7.6, 8.3], "r²SCAN+rVV10": [0.0, 0.54, 6.9, 7.8, 8.5], "optB88-vdW": [0.04, 0.63, 5.9, 7.1, 7.8], "RPBE": [0.02, 0.74, 4.8, 6.1, 7.0], "bonds_at_the_saddle": "Ir–C 2.59 Å", "log10_prefactor": 12.6}, {"step": "Al(C2H5)* + Cl* → Al(C2H5)Cl*", "times": "1/2", "rev-vdW-DF2": [-0.13, 0.06, 11.6, 11.7, 11.8], "r²SCAN+rVV10": [-0.06, 0.09, 11.4, 11.5, 11.6], "optB88-vdW": [-0.21, 0.02, 12.0, 12.1, 12.1], "RPBE": [-0.12, 0.1, 11.2, 11.4, 11.5], "bonds_at_the_saddle": "Al–Cl 2.68 Å", "log10_prefactor": 12.3}, {"step": "Al(C2H5)Cl* → AlCl* + C2H5*", "times": "1/2", "rev-vdW-DF2": [-0.2, 0.6, 6.1, 7.1, 7.9], "r²SCAN+rVV10": [-0.29, 0.56, 6.5, 7.5, 8.2], "optB88-vdW": [-0.12, 0.67, 5.2, 6.5, 7.3], "RPBE": [-0.18, 0.7, 5.0, 6.3, 7.2], "bonds_at_the_saddle": "Al–C 2.78 Å", "log10_prefactor": 12.4}, {"step": "Ir(CO)* → Ir* + CO*", "rev-vdW-DF2": [0.16, 0.66, 5.6, 6.8, 7.7], "r²SCAN+rVV10": [0.14, 0.62, 6.0, 7.2, 8.0], "optB88-vdW": [0.18, 0.73, 4.9, 6.2, 7.2], "RPBE": [0.21, 0.85, 3.6, 5.1, 6.2], "bonds_at_the_saddle": "Ir–C 2.38 Å", "log10_prefactor": 12.6}, {"step": "AlCl* + Cl* → AlCl2*", "times": "1/2", "rev-vdW-DF2": [-0.11, 0.16, 10.7, 11.0, 11.2], "r²SCAN+rVV10": [-0.04, 0.18, 10.4, 10.8, 11.0], "optB88-vdW": [-0.19, 0.13, 11.1, 11.3, 11.5], "RPBE": [-0.18, 0.16, 10.7, 11.0, 11.2], "bonds_at_the_saddle": "Al–Cl 2.67 Å", "log10_prefactor": 12.4}, {"step": "AlCl2* + C2H5* → Al(C2H5)Cl2*", "times": "1/2", "rev-vdW-DF2": [0.25, 0.42, 7.3, 8.0, 8.6], "r²SCAN+rVV10": [0.27, 0.4, 7.5, 8.2, 8.7], "optB88-vdW": [0.2, 0.41, 7.3, 8.1, 8.6], "RPBE": [0.29, 0.52, 6.2, 7.1, 7.8], "bonds_at_the_saddle": "Al–C 2.85 Å", "log10_prefactor": 11.7}, {"step": "Al(C2H5)Cl2* → Al(C2H5)Cl2(g)", "times": "1/2", "rev-vdW-DF2": [2.04, 2.04, -3.2, 0.5, 3.0], "r²SCAN+rVV10": [2.27, 2.27, -5.5, -1.5, 1.3], "optB88-vdW": [2.06, 2.06, -3.3, 0.3, 2.9], "RPBE": [0.91, 0.91, 8.9, 10.4, 11.5], "log10_prefactor": 18.4}, {"step": "CO* → CO(g)", "times": "3", "rev-vdW-DF2": [2.19, 2.19, -6.7, -2.8, -0.1], "r²SCAN+rVV10": [2.42, 2.42, -9.0, -4.7, -1.7], "optB88-vdW": [2.11, 2.11, -5.8, -2.0, 0.6], "RPBE": [1.85, 1.85, -3.1, 0.2, 2.5], "log10_prefactor": 16.5}, {"step": "Ir* → Ir(s)", "reaction_energy_eV": {"rev-vdW-DF2": -1.71, "r²SCAN+rVV10": -1.82, "optB88-vdW": -1.55, "RPBE": -1.53}}]}, {"dose": "Al(C2H5)3", "sum": "Ir(s) + 3/2 Al(C2H5)3(g) → IrAl(s) + 1/2 Al(C2H5)* + 2 C2H4(g) + 2 C2H6(g)", "steps": [{"step": "Al(C2H5)3(g) → Al(C2H5)3*", "times": "3/2", "rev-vdW-DF2": [-2.06, 0.0, 4.9, 4.8, 4.8], "r²SCAN+rVV10": [-2.34, 0.0, 4.9, 4.8, 4.8], "optB88-vdW": [-2.05, 0.0, 4.9, 4.8, 4.8], "RPBE": [-0.58, 0.0, 4.5, 3.6, 3.0]}, {"step": "Al(C2H5)3* → Al(C2H5)2* + C2H5*, with no saddle by assumption", "times": "3/2", "note": "Many starts of Al(C2H5)3* fell apart as they relaxed on the learned potential PET-MAD, so the simulation lets it split and rejoin with no saddle, beside any path that has one. DFT didn't test that.", "reaction_energy_eV": {"rev-vdW-DF2": -0.47, "r²SCAN+rVV10": -0.59, "optB88-vdW": -0.36, "RPBE": -0.49}}, {"step": "Al(C2H5)2* → Al(C2H5)* + C2H5*", "times": "3/2", "rev-vdW-DF2": [-0.37, 0.36, 9.4, 10.0, 10.5], "r²SCAN+rVV10": [-0.32, 0.45, 8.4, 9.2, 9.8], "optB88-vdW": [-0.38, 0.34, 9.5, 10.2, 10.6], "RPBE": [-0.53, 0.3, 10.0, 10.5, 10.9], "bonds_at_the_saddle": "Al–C 2.81 Å", "log10_prefactor": 13.1}, {"step": "C2H5* → C2H4* + H*", "times": "2", "rev-vdW-DF2": [-0.64, 0.55, 7.5, 8.3, 8.9], "r²SCAN+rVV10": [-0.8, 0.49, 8.2, 8.9, 9.4], "optB88-vdW": [-0.52, 0.68, 6.1, 7.2, 7.9], "RPBE": [-0.49, 0.7, 6.0, 7.0, 7.8], "bonds_at_the_saddle": "C–H 1.55 Å", "log10_prefactor": 13.2}, {"step": "C2H4* → C2H4(g)", "times": "2", "rev-vdW-DF2": [1.34, 1.34, 3.1, 5.4, 7.0], "r²SCAN+rVV10": [1.57, 1.57, 0.6, 3.3, 5.2], "optB88-vdW": [1.24, 1.24, 4.1, 6.3, 7.7], "RPBE": [0.69, 0.69, 10.0, 11.1, 11.9], "log10_prefactor": 17.2}, {"step": "C2H5* + H* → C2H6*", "times": "2", "rev-vdW-DF2": [0.08, 0.67, 5.1, 6.4, 7.3], "r²SCAN+rVV10": [0.16, 0.65, 5.3, 6.6, 7.5], "optB88-vdW": [-0.01, 0.7, 4.8, 6.1, 7.1], "RPBE": [-0.25, 0.63, 5.5, 6.8, 7.6], "bonds_at_the_saddle": "C–H 1.52 Å", "log10_prefactor": 12.3}, {"step": "C2H6* → C2H6(g)", "times": "2", "rev-vdW-DF2": [0.22, 0.22, 11.8, 12.1, 12.2], "r²SCAN+rVV10": [0.26, 0.26, 11.4, 11.7, 11.9], "optB88-vdW": [0.28, 0.28, 11.3, 11.6, 11.8], "RPBE": [-0.12, 0.0, 13.0, 13.1, 13.1], "log10_prefactor": 14.1}, {"step": "Al(C2H5)Cl* → AlCl* + C2H5*", "values": "as above"}, {"step": "AlCl* → Al* + Cl*", "rev-vdW-DF2": [1.03, 1.14, 0.3, 2.4, 3.9], "r²SCAN+rVV10": [1.14, 1.27, -1.2, 1.2, 2.8], "optB88-vdW": [1.08, 1.17, 0.0, 2.1, 3.6], "RPBE": [1.39, 1.47, -3.3, -0.6, 1.3], "bonds_at_the_saddle": "Al–Cl 2.78 Å", "log10_prefactor": 12.4}, {"step": "Al(C2H5)* + Cl* → Al(C2H5)Cl*", "values": "as above"}, {"step": "Ir(s) + Al* → IrAl(s)", "reaction_energy_eV": {"rev-vdW-DF2": -0.97, "r²SCAN+rVV10": -1.13, "optB88-vdW": -0.99, "RPBE": -1.17}}]}]}, "competing_reactions": {"fastest_steps_of_each_reactant_and_ligand": {"IrCl(CO)3*": [{"step": "IrCl(CO)3* + Al* → Ir(CO)3* + AlCl*", "note": "Its top isn't a converged saddle, but is held where a learned potential's was.", "rev-vdW-DF2": [-1.62, 0.05, 13.0, 13.1, 13.1], "r²SCAN+rVV10": [-1.69, 0.14, 12.1, 12.4, 12.6], "optB88-vdW": [-1.69, 0.02, 13.0, 13.1, 13.1], "RPBE": [-2.17, 0.0, 13.0, 13.1, 13.1], "log10_prefactor": 13.6}, {"step": "IrCl(CO)3* + Al(C2H5)2* → Al(C2H5)2Cl* + Ir(CO)3*", "note": "Its top isn't a converged saddle, but is held where a learned potential's was.", "rev-vdW-DF2": [-0.79, 0.09, 13.0, 13.1, 13.1], "r²SCAN+rVV10": [-0.68, 0.31, 11.4, 12.0, 12.4], "optB88-vdW": [-0.9, 0.0, 13.0, 13.1, 13.1], "RPBE": [-1.0, 0.0, 13.0, 13.1, 13.1], "log10_prefactor": 13.9}, {"step": "IrCl(CO)3* → Ir(CO)3* + Cl*", "values": "as above"}, {"step": "IrCl(CO)3* → IrCl(CO)3(g)", "rev-vdW-DF2": [3.05, 3.05, -13.1, -7.6, -3.7], "r²SCAN+rVV10": [3.49, 3.49, -17.7, -11.4, -6.9], "optB88-vdW": [2.91, 2.91, -11.6, -6.3, -2.6], "RPBE": [1.36, 1.36, 4.9, 7.4, 9.0], "log10_prefactor": 19.3}], "Al(C2H5)3*": [{"step": "Al(C2H5)3* → Al(C2H5)2* + C2H5*", "note": "Its lowest proposed path had no saddle. Any further barrier is the height of a pose on that path over the lowest one.", "rev-vdW-DF2": [-0.47, 0.0, 12.5, 12.5, 12.5], "r²SCAN+rVV10": [-0.59, 0.0, 12.3, 12.3, 12.3], "optB88-vdW": [-0.36, 0.0, 12.8, 12.7, 12.6], "RPBE": [-0.49, 0.0, 12.8, 12.7, 12.6], "log10_prefactor": 12.5}, {"step": "Al(C2H5)3* + IrCl(CO)3* → Al(C2H5)3Cl* + Ir(CO)3*", "note": "Its lowest proposed path had no saddle. Any further barrier is the height of a pose on that path over the lowest one.", "rev-vdW-DF2": [-0.37, 0.49, 7.1, 8.1, 8.8], "r²SCAN+rVV10": [-0.45, 0.36, 8.5, 9.3, 9.9], "optB88-vdW": [-0.34, 0.53, 6.6, 7.7, 8.5], "RPBE": [-0.29, 0.68, 5.1, 6.5, 7.4], "log10_prefactor": 12.4}, {"step": "Al(C2H5)3* → Al(C2H5)3(g)", "rev-vdW-DF2": [2.06, 2.06, -2.4, 1.3, 3.8], "r²SCAN+rVV10": [2.34, 2.34, -5.4, -1.2, 1.7], "optB88-vdW": [2.05, 2.05, -2.2, 1.4, 3.9], "RPBE": [0.58, 0.58, 13.0, 13.1, 13.1], "log10_prefactor": 19.4}], "CO*": [{"step": "CO* → CO(g)", "values": "as above"}, {"step": "CO* → C* + O*", "rev-vdW-DF2": [1.5, 2.81, -17.1, -12.0, -8.4], "r²SCAN+rVV10": [1.54, 3.0, -19.1, -13.7, -9.8], "optB88-vdW": [1.4, 2.82, -17.2, -12.1, -8.5], "RPBE": [2.09, 3.19, -21.1, -15.4, -11.3], "bonds_at_the_saddle": "C–O 1.79 Å", "log10_prefactor": 12.7}], "C2H5*": [{"step": "C2H5* → CH3CH* + H*", "rev-vdW-DF2": [-0.12, 0.46, 9.0, 9.6, 10.1], "r²SCAN+rVV10": [-0.23, 0.4, 9.7, 10.2, 10.6], "optB88-vdW": [0.0, 0.59, 7.7, 8.5, 9.2], "RPBE": [0.0, 0.54, 8.1, 8.9, 9.5], "bonds_at_the_saddle": "C–H 1.56 Å", "log10_prefactor": 13.7}, {"step": "C2H5* → C2H4* + H*", "values": "as above"}, {"step": "C2H5* → CH2* + CH3*", "rev-vdW-DF2": [0.37, 1.54, -3.4, -0.6, 1.3], "r²SCAN+rVV10": [0.29, 1.51, -3.0, -0.3, 1.6], "optB88-vdW": [0.46, 1.66, -4.6, -1.6, 0.5], "RPBE": [0.48, 1.7, -5.1, -2.0, 0.1], "bonds_at_the_saddle": "C–C 1.93 Å", "log10_prefactor": 13.0}]}, "the_precursor_alone": {"about": "One dose and purge of the precursor on the clean face at 400 °C, in rev-vdW-DF2's simulation.", "gases_given_off_less_taken_up_per_nm2": {"CO(g)": 490, "IrCl(CO)3(g)": -160, "Cl2(g)": 66, "AlCl3(g)": 7.5}, "left_on_each_nm2": {"Cl*": 7.8, "Ir*": 0.068}, "doubt": "For its gases to leave at 400 °C, the model's crowding has to weaken their binding: Cl2's by at least 1.6 eV. On a real face they may stay, or react in another way.", "one_of_its_routes": "IrCl(CO)3(g) → Ir(s) + 1/2 Cl2(g) + 3 CO(g)", "steps": [{"step": "IrCl(CO)3(g) → IrCl(CO)3*", "values": "as above"}, {"step": "IrCl(CO)3* → IrCl(CO)2* + CO*", "note": "In DFT further bonds parted beyond its top.", "rev-vdW-DF2": [-0.76, 0.12, 12.0, 12.2, 12.4], "r²SCAN+rVV10": [-0.87, 0.15, 11.6, 11.9, 12.2], "optB88-vdW": [-0.75, 0.07, 12.5, 12.6, 12.7], "RPBE": [-1.03, 0.0, 13.0, 13.1, 13.1], "bonds_at_the_saddle": "Ir–C 2.97 Å", "log10_prefactor": 13.2}, {"step": "IrCl(CO)2* → IrCl(CO)* + CO*", "rev-vdW-DF2": [-0.68, 0.12, 11.2, 11.5, 11.6], "r²SCAN+rVV10": [-0.74, 0.07, 11.8, 11.9, 12.0], "optB88-vdW": [-0.72, 0.12, 11.3, 11.5, 11.7], "RPBE": [-0.74, 0.11, 11.4, 11.6, 11.7], "bonds_at_the_saddle": "Ir–C 2.59 Å", "log10_prefactor": 12.5}, {"step": "IrCl(CO)* → IrCl* + CO*", "rev-vdW-DF2": [-0.02, 0.98, 2.5, 4.3, 5.5], "r²SCAN+rVV10": [-0.02, 0.96, 2.7, 4.4, 5.7], "optB88-vdW": [-0.02, 1.03, 2.0, 3.8, 5.2], "RPBE": [-0.2, 1.13, 0.9, 3.0, 4.4], "bonds_at_the_saddle": "Ir–C 2.47 Å", "log10_prefactor": 12.9}, {"step": "IrCl* → Ir* + Cl*", "rev-vdW-DF2": [0.55, 0.64, 5.7, 6.9, 7.7], "r²SCAN+rVV10": [0.6, 0.66, 5.5, 6.7, 7.6], "optB88-vdW": [0.54, 0.64, 5.7, 6.9, 7.7], "RPBE": [0.74, 0.83, 3.7, 5.2, 6.3], "bonds_at_the_saddle": "Ir–Cl 3.01 Å", "log10_prefactor": 12.5}, {"step": "CO* → CO(g)", "times": "3", "values": "as above"}, {"step": "2 Cl* → Cl2(g)", "times": "1/2", "note": "No minimum was found for Cl2*, whose pieces stand for it.", "rev-vdW-DF2": [3.77, 3.77, -24.6, -17.7, -12.9], "r²SCAN+rVV10": [4.15, 4.15, -28.6, -21.0, -15.7], "optB88-vdW": [3.78, 3.78, -24.7, -17.8, -13.0], "RPBE": [2.97, 2.97, -16.0, -10.7, -6.9], "log10_prefactor": 15.4}, {"step": "Ir* → Ir(s)", "values": "as above"}]}, "by_thermodynamics": {"about": "Each reactant's most favourable overall reaction by itself or with the film, whatever its rate, among the calculated solids and this network's gases, by rev-vdW-DF2's free energy at 300 °C.", "IrCl(CO)3": {"reaction": "7/3 IrAl(s) + IrCl(CO)3(g) → Al2O3(s) + 1/3 AlCl3(s) + 10/3 Ir(s) + 3 C(s)", "electronic energy, and free energy at 200, 300 and 400 °C with each gas at 1 bar, in eV": {"rev-vdW-DF2": [-9.24, -7.57, -7.24, -6.91], "r²SCAN+rVV10": [-9.87, -8.2, -7.87, -7.54], "optB88-vdW": [-9.68, -8.01, -7.68, -7.35], "RPBE": [-5.72, -4.05, -3.72, -3.39]}, "agreement": "The functionals agree on the sign at 300 °C, where they differ by up to 4.15 eV, or 63% of its mean size."}, "Al(C2H5)3": {"reaction": "1/2 IrAl(s) + Al(C2H5)3(g) → 1/2 IrAl3(s) + 9/4 C(s) + 15/4 CH4(g)", "electronic energy, and free energy at 200, 300 and 400 °C with each gas at 1 bar, in eV": {"rev-vdW-DF2": [-2.57, -4.08, -4.36, -4.63], "r²SCAN+rVV10": [-2.7, -4.21, -4.49, -4.76], "optB88-vdW": [-2.45, -3.96, -4.24, -4.51], "RPBE": [-2.46, -3.97, -4.25, -4.52]}, "agreement": "The functionals agree on the sign at 300 °C, where they differ by up to 0.25 eV, or 6% of its mean size."}}, "decomposition_in_the_gas": {"method": "Single points in Gaussian bases in our DFT code, on PBE0-D3(BJ) structures, for the single steps that a search with the learned potential OrbMol-v2 found likeliest. Saddles have transition-state theory's rates, and bonds that break without one a ceiling, from rejoining at every collision. The rates are for 10 Pa of the vapour in 100 Pa of N2, and are forward ones alone, so less is lost where the products rejoin. Surfaces, chains and routes of several steps aren't counted, and can be far faster. Against 5 measured rates of silanes' and aluminium alkyls' eliminations at high pressure, the rates were off by a mean factor of 18.1 in ωB97M-V, 19.8 in PBE0-D3(BJ) and 86.0 in r²SCAN-D4. As free-energy barriers, in ωB97M-V, 8 differences between them of over 0.2 eV (0.68 on average) were 29% off, and 100% had the right sign. So ωB97M-V missed our pass mark (tenfold, with differences under 50% off and 85% right in sign). No transition metal's rate was checked, nor the slowing at low pressure. These rates aren't in the simulation.", "IrCl(CO)3": {"fastest_at_400_°C": "IrCl(CO)3 → IrCl(CO)2 + CO", "log10 of a ceiling on the calculated channels' forward rate per second at 200, 300 and 400 °C": {"ωB97M-V": [0.7, 2.7, 3.9], "PBE0-D3(BJ)": [-0.1, 2.1, 3.5], "r²SCAN-D4": [0.0, 2.2, 3.6], "ωB97M(2)": [0.2, 2.4, 3.7], "CCSD(T)": [1.0, 2.9, 4.1]}}, "Al(C2H5)3": {"fastest_at_400_°C": "Al(C2H5)3 → AlH(C2H5)2 + C2H4", "log10 of the calculated channels' forward rate per second at 200, 300 and 400 °C": {"ωB97M-V": [-1.5, 1.0, 2.8], "PBE0-D3(BJ)": [-0.8, 1.6, 3.3], "r²SCAN-D4": [0.5, 2.6, 4.2], "ωB97M(2)": [-2.0, 0.6, 2.4], "CCSD(T)": [-1.8, 0.8, 2.6]}}}}, "simulated_growth": {"about": "Simulated every 25 °C. Growth is the metal's atoms a nm² in the last cycle, and counts from 0.15. It's unlimited, as in chemical vapour deposition, if it's over 30 or if a dose of the precursor by itself still deposits over a quarter as much after 200 to 1,900 s of it, on the shared steps, which lack any traps or routes that this cycle's add. That deposit may then still be changing, by tenfold or more. What one reactant deposits otherwise is named at about that share, and etching is a net loss of the metal. Such rates assume an endless supply of gas. Self-limited growth needn't be saturated, since the cycle may clear the residues that stop a reactant by itself. A window is where growth is self-limited, the metal's share of the deposit is within 9 at.% of the film's, the precursor doesn't go on depositing with its residues, and no foreign solid is named. One is named only if it's favoured at the end of every dose (in unlimited growth, of the precursor's), among the elements and the incomplete set of compounds, nearly all binary, that were calculated. The face also has to hold over one atom a nm² of each of its foreign elements, even if only in whole ligands, so a solid may be favoured within a window too. Of several, the one that gains most for each of its atoms is named, though another may be more stable. Where the cycles swing, and no solid passes that test in all of them, one that passes it in over half of them is named. Wherever growth passed those tests as self-limited, up to five cycles were also run with the precursor's dose 100 times as long, and likewise with that of any co-reactant with Al or Zn. The precursor's part of a deposit is its metal, and that co-reactant's is all the rest. Unless that part was then under 4.5 atoms a nm², or under 7.5 times the usual growth, whole runs followed with the dose 10 and 100 times as long, and one that swings gives its mean. A rise from one length to the next is steep if each usual dose's length adds over 0.15 atoms a nm², and over a quarter of the usual growth. Growth doesn't count as self-limited where that part passes 45 atoms a nm² (80 for the precursor on a metal, with a co-reactant of Si or B, or with one of Al or Zn where the precursor alone deposits under 0.15) with or after a steep rise, even if it then levels off. Where the hundredfold dose gave under 45, but over 13.5 and over 22.5 times the usual growth, a dose 1,000 times as long was run too, which counts only if its own rise is steep. All those runs start from the clean face, which a longer dose can poison sooner, so a rise can be missed. The amounts are given up to 400 °C, and not for the further runs. All four functionals put every checked deposition from a halide, a carbonyl or RuO4 too far uphill, by about half of its enthalpy's mean size, so a lack of growth, or etching, may be false even where they agree.", "doubt": "Any metal from the precursor by itself grows at this compound face's rates, though it would soon cover the face, so such growth may be false. The precursor's carbon has no sink in the model's main runs, so any that stays shuts the face, and limits the growth by assumption. A lack of deposition by the precursor alone, or a window's upper end, is therefore no sign that it's stable. In the other limit, if its carbon can also become graphite with no barrier, which may be too easy, the precursor alone first goes on depositing at 250 °C in rev-vdW-DF2. Only bare C atoms and chains become graphite, so any other fragments can jam the face, and delay that by over 100 K. IrCl3 (which is assumed to be as volatile as IrI3) leaves as fast as its vapour pressure in the model allows at 575 to 650 °C in r²SCAN+rVV10. That rate is an upper bound, and the pressure can be several powers of ten off, so any etching, onset or end of growth there is unsure. At 325 °C in rev-vdW-DF2 the cycles don't settle, but swing, and their mean is given. Such swings need the model's uniform layer, and may not be real. In rev-vdW-DF2 at 200 and 300 to 375 °C a dose converts or removes nearly all of the main solid in the one layer within reach, so with a deeper reach it might go on. Near or below the simulated amounts of Cl*, DFT's layers rebuild the face or react, so their saturation is unsure, and a real face may go on reacting. Whether rev-vdW-DF2 has a window rests on which adsorbates are assumed to crowd each other.", "rev-vdW-DF2": {"outcomes": {"50 to 75 °C": "no growth of IrAl", "125 °C": "self-limited growth, off the film's composition", "150 to 175 °C": "self-limited growth, off the film's composition, with solid C favoured", "200 °C": "self-limited growth, off the film's composition, with solid C favoured; a dose converts or removes nearly all of the main solid within reach, so the amounts may depend on that assumed depth", "225 to 275 °C": "self-limited growth, off the film's composition, with solid C favoured", "300 °C": "growth, off the film's composition, with solid C favoured; a dose converts or removes nearly all of the main solid within reach, so the amounts may depend on that assumed depth; the deposit rises steeply with a longer dose of Al(C2H5)3, to several layers", "325 °C": "unlimited growth, with solid C favoured; a dose converts or removes nearly all of the main solid within reach, so the amounts may depend on that assumed depth", "350 to 375 °C": "unlimited growth, off the film's composition, with solid C favoured; a dose converts or removes nearly all of the main solid within reach, so the amounts may depend on that assumed depth", "400 to 650 °C": "unlimited growth, with solid C favoured"}, "°C": [100, 150, 200, 250, 300, 350, 400], "Ir in a cycle": [0.16, 7.5, 30, 15, 21, 57, 58], "Al in a cycle": [0.12, 0.025, 13, 0.36, 8.2, 89, 59], "Ir from the precursor alone, with no sink for its carbon": [0, 0, 0.035, 0.45, 4.0, 26, 130], "Ir from the precursor alone, if its residues can form solids, and its carbon graphite, with no barrier": [0, 0, 0.035, 0.45, 4.0, 26, 130], "atoms from Al(C2H5)3 alone, in one dose after a long exposure of the clean face": [0, 0, 0, 0.059, 0, 0, 0], "atoms a nm² in a cycle with longer doses of IrCl(CO)3": {"100 °C": {"times as long": [1, 10, 100], "Ir": [0.16, 0.74, 6.8], "Al": [0.12, 0, 0]}, "125 °C": {"times as long": [1, 10, 100], "Ir": [1.2, 7.0, 23], "Al": [0.25, 0, 0.51]}}, "atoms a nm² in a cycle with longer doses of Al(C2H5)3": {"275 °C": {"times as long": [1, 10, 100], "Ir": [17, 29, 68], "Al": [1.7, 17, 190]}, "300 °C": {"times as long": [1, 10, 100], "Ir": [21, 55, 79], "Al": [8.2, 74, 350]}}, "where_the_layer_swings_from_cycle_to_cycle_so_that_the_last_ones'_mean_is_given": "325 and 375 °C", "C left in broken ligands by its first dose": [0, 0, 0, 0, 0, 0, 0], "at_75_°C_where_the_cycles_give_no_growth": {"left_on_each_nm2": {"Al(C2H5)*": 4.6, "Ir(CO)2*": 3.7, "AlCl*": 0.24, "H*": 0.17}, "most_limiting_step": "Ir(CO)* → Ir* + CO*, in the dose and purge of Al(C2H5)3. Its barrier on the bare face is 0.66 eV. Made ten times faster both ways, it raises the growth a few cycles later from 0.023 to 0.065, the most of 20 tried that pile up no residue. Over the last 20 of 200 more cycles the mean growth is 0.062 with that haste, and 0.024 without. It makes a bare adatom, which real growth may not need."}}, "r²SCAN+rVV10": {"outcomes": {"50 to 100 °C": "no growth of IrAl", "125 to 150 °C": "self-limited growth, off the film's composition", "175 to 300 °C": "self-limited growth, off the film's composition, with solid C favoured", "325 to 375 °C": "unlimited growth, off the film's composition, with solid C favoured", "400 to 425 °C": "unlimited growth, with solid C favoured", "450 to 500 °C": "unlimited growth, off the film's composition, with solid C favoured", "525 to 600 °C": "unlimited growth, with solid C favoured", "625 to 650 °C": "unlimited growth, off the film's composition, with solid C favoured"}, "°C": [100, 150, 200, 250, 300, 350, 400], "Ir in a cycle": [0.052, 2.7, 25, 15, 16, 18, 30], "Al in a cycle": [0.044, 0.34, 2.1, 0, 0.056, 0.99, 26], "Ir from the precursor alone, with no sink for its carbon": [0, 0.011, 0.023, 0.34, 3.9, 24, 120], "Ir from the precursor alone, if its residues can form solids, and its carbon graphite, with no barrier": [0, 0.011, 0.023, 0.34, 3.9, 24, 120], "atoms from Al(C2H5)3 alone, in one dose after a long exposure of the clean face": [0, 0, 0, 0, 0.068, 0.83, 5.2], "atoms a nm² in a cycle with longer doses of IrCl(CO)3": {"125 °C": {"times as long": [1, 10, 100, 1000], "Ir": [0.43, 1.4, 21, 34], "Al": [0.1, 0.051, 0.0092, 0.011]}, "150 °C": {"times as long": [1, 10, 100], "Ir": [2.7, 12, 33], "Al": [0.34, 0, 0.12]}}, "C left in broken ligands by its first dose": [0, 0, 0, 0, 0, 0, 0], "at_100_°C_where_the_cycles_give_no_growth": {"left_on_each_nm2": {"AlCl*": 5.2, "Ir(CO)2*": 3.7, "Al(C2H5)*": 1.2, "H*": 0.45}, "most_limiting_step": "The face is still slowly filling with Cl, of which the doses remove less than they bring."}}, "optB88-vdW": {"outcomes": {"50 °C": "no growth of IrAl, with solid C favoured", "75 to 100 °C": "no growth of IrAl", "125 °C": "self-limited growth, off the film's composition, with solid Al2O3 favoured", "150 to 250 °C": "self-limited growth, off the film's composition, with solid C favoured", "275 to 650 °C": "no growth of IrAl, with solid C favoured"}, "°C": [100, 150, 200, 250, 300, 350, 400], "Ir in a cycle": [0.12, 6.5, 13, 13, 0, 0, 0.01], "Al in a cycle": [0, 0, 0, 0.1, 0, 0, 0.01], "Ir from the precursor alone, with no sink for its carbon": [0, 0, 0.016, 0.14, 1.5, 11, 61], "Ir from the precursor alone, if its residues can form solids, and its carbon graphite, with no barrier": [0, 0, 0.016, 0.14, 1.5, 11, 61], "atoms a nm² in a cycle with longer doses of IrCl(CO)3": {"125 °C": {"times as long": [1, 10, 100], "Ir": [1.1, 5.5, 20], "Al": [0, 0, 0.02]}}, "still_changing_in_the_last_cycle": "175 and 275 °C", "earlier_cycles_that_did_grow_where_the_last_doesn't,_if_ten_or_more": {"275 °C": 71, "300 °C": 13}, "C left in broken ligands by its first dose": [0, 0, 0, 0, 0, 0, 0], "at_100_°C_where_the_cycles_give_no_growth": {"left_on_each_nm2": {"Al(C2H5)*": 4.7, "Ir(CO)2*": 3.7, "H*": 0.44, "CO*": 0.074}, "most_limiting_step": "Ir(CO)* → Ir* + CO*, in the dose and purge of IrCl(CO)3. Its barrier on the bare face is 0.73 eV. Made ten times faster both ways, it raises the growth a few cycles later from 0.12 to 0.37, the most of 17 tried that pile up no residue. Over the last 20 of 200 more cycles the mean growth is 0.37 with that haste, and 0.12 without. It makes a bare adatom, which real growth may not need."}}, "RPBE": {"outcomes": {"50 to 75 °C": "no growth of IrAl", "100 °C": "self-limited growth, off the film's composition", "125 to 275 °C": "self-limited growth, off the film's composition, with solid C favoured", "300 to 650 °C": "no growth of IrAl, with solid C favoured"}, "°C": [100, 150, 200, 250, 300, 350, 400], "Ir in a cycle": [0.24, 6.1, 14, 15, 0, 0, 0], "Al in a cycle": [0, 0, 0, 0, 0, 0, 0], "Ir from the precursor alone, with no sink for its carbon": [0.019, 0.015, 0.24, 0.75, 1.8, 4.7, 13], "Ir from the precursor alone, if its residues can form solids, and its carbon graphite, with no barrier": [0.019, 0.015, 0.24, 0.75, 1.8, 4.7, 13], "atoms a nm² in a cycle with longer doses of IrCl(CO)3": {"100 °C": {"times as long": [1, 10, 100], "Ir": [0.24, 0.72, 5.5]}, "125 °C": {"times as long": [1, 10, 100], "Ir": [1.7, 6.1, 17]}, "275 °C, where a longer dose's amounts are still changing": {"times as long": [1, 10, 100], "Ir": [13, 16, 44]}}, "still_changing_in_the_last_cycle": "600 to 650 °C", "earlier_cycles_that_did_grow_where_the_last_doesn't,_if_ten_or_more": {"300 °C": 19}, "C left in broken ligands by its first dose": [0, 0, 0, 0, 0, 0, 0], "at_75_°C_where_the_cycles_give_no_growth": {"left_on_each_nm2": {"Al(C2H5)*": 4.7, "Ir(CO)2*": 3.7, "H*": 0.11}, "most_limiting_step": "Ir(CO)* → Ir* + CO*, in the dose and purge of IrCl(CO)3. Its barrier on the bare face is 0.85 eV. Made ten times faster both ways, it raises the growth a few cycles later from 0.02 to 0.061, the most of 22 tried that pile up no residue. Over the last 20 of 200 more cycles the mean growth is 0.061 with that haste, and 0.02 without. It makes a bare adatom, which real growth may not need."}}, "rev-vdW-DF2, if every adsorbate crowds every other": {"50 °C": "no growth of IrAl, with solid AlCl3 favoured", "75 to 100 °C": "no growth of IrAl", "125 °C": "self-limited growth, off the film's composition", "150 to 225 °C": "no growth of IrAl", "250 °C": "unlimited growth, off the film's composition", "275 to 650 °C": "unlimited growth, off the film's composition, with solid C favoured"}, "rev-vdW-DF2, if a metal atom can join or leave the film with one halogen, as at a kink": {"50 to 75 °C": "no growth of IrAl", "125 °C": "self-limited growth, off the film's composition", "150 to 175 °C": "self-limited growth, off the film's composition, with solid C favoured", "200 °C": "self-limited growth, off the film's composition, with solid C favoured; a dose converts or removes nearly all of the main solid within reach, so the amounts may depend on that assumed depth", "225 to 275 °C": "self-limited growth, off the film's composition, with solid C favoured", "300 °C": "growth, off the film's composition, with solid C favoured; a dose converts or removes nearly all of the main solid within reach, so the amounts may depend on that assumed depth; the deposit rises steeply with a longer dose of Al(C2H5)3, to several layers", "325 °C": "unlimited growth, with solid C favoured; a dose converts or removes nearly all of the main solid within reach, so the amounts may depend on that assumed depth", "350 to 375 °C": "unlimited growth, off the film's composition, with solid C favoured; a dose converts or removes nearly all of the main solid within reach, so the amounts may depend on that assumed depth", "400 to 650 °C": "unlimited growth, with solid C favoured"}}, "one_simulated_cycle": {"about": "Cycle 100 of rev-vdW-DF2's simulation at 100 °C, on each nm². Only the largest amounts are given.", "doses": [{"dose": "IrCl(CO)3", "gases_given_off_less_taken_up": {"CO(g)": 0.44, "IrCl(CO)3(g)": -0.16, "C2H6(g)": 0.083, "C2H2(g)": 0.07, "Al(C2H5)Cl2(g)": 0.056, "H2(g)": 0.024, "C2H4(g)": 0.0067}, "left_after_its_purge": {"Ir(CO)2*": 3.6, "H*": 3.3, "Al(C2H5)*": 3.0, "AlCl*": 2.4, "CO*": 0.058, "Ir(CO)3*": 0.052}, "change_in_solids": {"IrAl(s)": 0.056, "Ir(s)": 0.048}}, {"dose": "Al(C2H5)3", "gases_given_off_less_taken_up": {"Al(C2H5)3(g)": -0.2, "C2H4(g)": 0.2, "C2H6(g)": 0.18, "H2(g)": 0.056, "CO(g)": 0.05, "AlCl3(g)": 0.0075}, "left_after_its_purge": {"Ir(CO)2*": 3.5, "H*": 3.5, "Al(C2H5)*": 3.1, "AlCl*": 2.3, "Ir(CO)3*": 0.1, "CO*": 0.072}, "change_in_solids": {"IrAl(s)": 0.07}}]}, "simulated_window_up_to_400_°C": {"rev-vdW-DF2": "100 °C", "r²SCAN+rVV10": "none", "optB88-vdW": "none", "RPBE": "none", "agreement": "The functionals disagree on whether there is one.", "rev-vdW-DF2, if every adsorbate crowds every other": "none", "rev-vdW-DF2, if the steps whose tops weren't found have no barrier": "100 °C", "rev-vdW-DF2, if a metal atom can join or leave the film with one halogen, as at a kink": "100 °C", "what the precursor's own deposition leaves of each window if its carbon can also become graphite with no barrier": {"rev-vdW-DF2": "100 °C"}, "self-limited growth, without the window's other conditions": {"rev-vdW-DF2": "100 to 275 °C", "r²SCAN+rVV10": "125 to 300 °C", "optB88-vdW": "125 to 250 °C", "RPBE": "100 to 275 °C"}}}